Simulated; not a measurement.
{"formula": "Ca2Rh2Tl3", "space_group": "C2/m", "property": "relaxed structure and formation energy", "method": {"name": "r²SCAN", "program": "our DFT code", "known_error": "On alloys and other crystals with few anions or none in our tests, it missed measured formation enthalpies by 0.05 eV per atom and volumes by 1.5% on average. Its competing phases and elements may have used any of our builds. Put on one zero, their energies agreed within 0.13 meV per atom in nine of ten, but about one magnetic run in fifty ended in another state."}, "notes": ["A learned potential took the relaxation's first steps, and DFT finished it. No distortion of lower symmetry was looked for, except any that an order of spins or orbitals brings, so the crystal may be unstable against one.", "The values with spin–orbit coupling rest on a further run, with no atom moved. All the others leave it out. In our tests on six compounds, our DFT code and VASP differed by 0.01 eV per atom on average in the coupling's effect on the formation energy.", "The hull is built from a list of measured and predicted phases of these elements, in the same method. Most of those were relaxed by a learned potential and then loosely by DFT, which in a few left the potential's cell as it was.", "In our tests the cohesive energies of 22 transition metals missed by 0.4 eV per atom on average, and a compound carries its elements' errors in proportion.", "Without spin–orbit coupling, which lowers free atoms of Tl, Pb, Bi and Po, the cohesive energy is too high.", "The states at the Fermi level are averaged over about 0.1 eV.", "A label such as Tl1 counts that element's sites, in the structure's order.", "The formation energy is relative to fcc Ca, fcc Rh and hcp Tl.", "Our list of phases has no other structure of this formula, so none was compared."], "values": {"formation_energy_eV_per_atom": -0.38, "energy_above_hull_meV_per_atom": 4, "cohesive_energy_eV_per_atom": 3.42, "band_gap_eV": 0.0, "states_at_fermi_level_per_eV_per_atom": 0.36, "unenhanced_sommerfeld_coefficient_mJ_per_K2_per_mol_of_atoms": 0.86, "density_g_per_cm3": 9.27, "volume_Å3_per_atom": 23.02, "magnetic_order": "none", "formation_energy_with_spin_orbit_eV_per_atom": -0.41, "band_gap_with_spin_orbit_eV": 0.0, "states_at_fermi_level_with_spin_orbit_per_eV_per_atom": 0.36, "dimensions_of_bonding": 3, "is_polar": false, "nearest_neighbours_Å": {"Rh–Tl": 2.71, "Ca–Rh": 2.97}, "neighbours": {"Ca": "4 Rh (1 at 2.97, 2 at 3.09 and 1 at 3.27 Å), 8 Tl at 3.34 to 3.57 Å and 2 Ca at 3.85 Å", "Rh": "5 Tl (2 at 2.71, 2 at 2.89 and 1 at 2.92 Å) and 4 Ca (1 at 2.97, 2 at 3.09 and 1 at 3.27 Å)", "Tl1": "4 Rh at 2.71 Å, 2 Tl at 3.27 Å and 6 Ca (4 at 3.40 and 2 at 3.41 Å) [distorted icosahedron]", "Tl2": "3 Rh (2 at 2.89 and 1 at 2.92 Å), 4 Tl (2 at 3.11, 1 at 3.14 and 1 at 3.27 Å) and 5 Ca (2 at 3.34, 1 at 3.39 and 2 at 3.57 Å)"}, "shortest_distances_of_other_pairs_Å": {"Rh–Rh": 3.33}, "lowest_mixture_of_other_formulas": [{"formula": "CaRhTl2", "space_group": "Cmcm", "share_of_atoms": 0.762, "formation_energy_eV_per_atom": -0.354, "structure_is_from": "Alexandria"}, {"formula": "CaRh2", "space_group": "P6_3/mmc", "share_of_atoms": 0.143, "formation_energy_eV_per_atom": -0.448, "structure_is_by_analogy": true}, {"formula": "CaTl", "space_group": "Pm-3m", "share_of_atoms": 0.095, "formation_energy_eV_per_atom": -0.528, "structure_is_from": "the Materials Project"}], "energy_above_that_mixture_meV_per_atom": 4}, "structure": {"cell": {"a": 10.398, "b": 4.273, "c": 7.775, "beta": 111.14}, "sites": [["Ca", "4i", 0.35, 0, 0.2123], ["Rh", "4i", 0.3676, 0, 0.8001], ["Tl", "2a", 0, 0, 0], ["Tl", "4i", 0.1338, 0, 0.4512]], "relaxed_in": "r²SCAN", "before_relaxation": {"source": "a calculated one from the Open Quantum Materials Database", "space_group": "C2/m", "cell": {"a": 10.477, "b": 4.312, "c": 7.716, "beta": 111.35}, "sites": [["Ca", "4i", 0.3499, 0, 0.211], ["Rh", "4i", 0.3653, 0, 0.8013], ["Tl", "2a", 0, 0, 0], ["Tl", "4i", 0.1328, 0, 0.4523]]}}, "notes_on_the_results": {"notes": ["The relaxed crystal is itself among the listed phases, one from OQMD.", "No lower state came from starting with parallel or opposed spins."]}, "run_times": {"relaxation_and_ground_state": ["The learned potential PET-MAD, first guess at the structure, which DFT may not use (7 atoms): 11 s on 4 vCPUs (AMD EPYC).", "Our DFT code, r²SCAN single point, 7 runs (7 atoms): from 7 s (240 k-points, light settings) to 42 s (192 k-points, spin-polarised, light settings) on 4 vCPUs (Intel Xeon), summing to 1.8 min.", "Our DFT code, r²SCAN single point, 5 runs: from 8 s to 24 s (both of those: 14 atoms, 120 k-points, spin-polarised, light settings) on 16 vCPUs (Intel Xeon), summing to 71 s.", "Our DFT code, r²SCAN relaxation (7 atoms, 240 k-points, 6 steps): 12 s on 16 vCPUs (Intel Xeon).", "Our DFT code, r²SCAN single point with band energies (7 atoms, 288 k-points, bands at 432 k-points): 13 s on 16 vCPUs (Intel Xeon).", "Our DFT code, r²SCAN single point with density of states (7 atoms, 144 k-points, 1,152-point k-mesh for the density of states): 10 s on 16 vCPUs (Intel Xeon).", "Our DFT code, r²SCAN+SOC single point with density of states (7 atoms, 144 k-points, 1,152-point k-mesh for the density of states): 46 s on 16 vCPUs (Intel Xeon).", "Together these used 49 vCPU-minutes."]}}